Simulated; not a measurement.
{"formula": "C3H6N2O2S", "space_group": "P2_1/c", "property": "relaxed structure and formation energy", "method": {"name": "r²SCAN+rVV10", "program": "dft", "known_error": "On molecular and organic crystals with hydrogen in our tests, none with a Hubbard U, it put 14 formation energies 0.1 eV per atom below their measured enthalpies, and made volumes 5% too small, on average. Its competing phases and elements may have used any of our builds. Put on one zero, their energies agreed within 0.13 meV per atom in nine of ten, but about one magnetic run in fifty ended in another state."}, "notes": ["The hull is built from a list of measured and predicted phases of these elements, in the same method. Most of those were relaxed by a learned potential and then loosely by DFT, which in a few left the potential's cell as it was.", "The formation energy leaves out zero-point energy, which matters with so much hydrogen, and in our tests those of compounds rich in N–H bonds lay 0.06 to 0.19 eV per atom below their measured enthalpies.", "The cohesive energy is relative to free atoms, and not to free molecules.", "An organic compound can lie far above the hull and still keep, since its bonds change only over high barriers.", "The groups are judged by their atoms' distances, and leave out bonds to metals.", "A label such as C1 counts that element's sites, in the structure's order.", "The formation energy is relative to graphite, H₂ molecules, O₂ molecules, N₂ molecules and orthorhombic S₈.", "Our list of phases has no other structure of this formula, so none was compared.", "In a crystal of molecules, the gap in r²SCAN+rVV10 was typically 35 to 45% narrower than by G₀W₀ in our tests."], "values": {"formation_energy_eV_per_atom": -0.479, "energy_above_hull_meV_per_atom": 96, "cohesive_energy_eV_per_atom": 4.44, "band_gap_eV": 4.27, "gap_is_direct": false, "least_direct_gap_eV": 4.3, "density_g_per_cm3": 1.69, "volume_Å3_per_atom": 9.4, "magnetic_order": "none", "covalent_groups_of_non_metals_per_formula_unit": {"C3H6N2O2S": 1}, "dimensions_of_bonding": 0, "is_polar": false, "nearest_neighbours_Å": {"H–N": 1.01, "C–H": 1.09, "C–O": 1.22, "C–S": 1.77}, "neighbours": {"C1": "3 H at 1.09 Å and 1 S at 1.80 Å", "C2": "1 O at 1.22 Å, 1 N at 1.37 Å (O–C–N 125°) and 1 S at 1.77 Å", "C3": "1 O at 1.24 Å and 2 N at 1.33 and 1.40 Å", "H1, H2 and H3": "1 C at 1.09 Å", "H4 and H6": "1 N at 1.02 Å, facing 1 O at 1.90 to 1.96 Å (N–H···O 167 to 175°)", "H5": "1 N at 1.01 Å, facing 1 O at 2.04 Å (N–H···O 134°)", "O1 and O2": "1 C at 1.22 to 1.24 Å", "N1": "1 H at 1.02 Å and 2 C at 1.37 and 1.40 Å (C–N–C 128°)", "N2": "2 H at 1.01 and 1.02 Å (120° apart) and 1 C at 1.33 Å", "S": "2 C at 1.77 and 1.80 Å (99° apart)"}, "lowest_mixture_of_other_formulas": [{"formula": "NH4CH2O2N", "space_group": "Ibam", "share_of_atoms": 0.337, "formation_energy_eV_per_atom": -0.731, "structure_is_from": "the Materials Project"}, {"formula": "(NH4)2SO4", "space_group": "Pna2_1", "share_of_atoms": 0.306, "formation_energy_eV_per_atom": -0.92, "structure_is_from": "the Materials Project"}, {"formula": "C", "share_of_atoms": 0.184}, {"formula": "(NH4)2S5", "space_group": "P2_1/c", "share_of_atoms": 0.153, "formation_energy_eV_per_atom": -0.3, "structure_is_from": "the Materials Project"}, {"formula": "N2", "space_group": "P4_2/mnm", "share_of_atoms": 0.02, "formation_energy_eV_per_atom": -0.047, "structure_is_from": "the Materials Project"}], "energy_above_that_mixture_meV_per_atom": 96}, "structure": {"cell": {"a": 10.651, "b": 5.103, "c": 13.997, "beta": 136.24}, "sites": [["C", "4e", 0.0855, 0.1196, 0.213], ["C", "4e", 0.2479, 0.1888, 0.6434], ["C", "4e", 0.3839, 0.0022, 0.57], ["H", "4e", -0.0168, 0.0248, 0.1125], ["H", "4e", 0.0284, 0.1679, 0.2512], ["H", "4e", 0.2038, -0.0058, 0.2871], ["H", "4e", 0.2893, 0.6989, 0.1324], ["H", "4e", 0.3906, 0.0931, 0.0693], ["H", "4e", 0.4749, 0.2379, 0.5157], ["O", "4e", 0.2569, 0.0788, 0.1275], ["O", "4e", 0.4135, 0.7087, 0.0451], ["N", "4e", 0.3094, -0.0115, 0.621], ["N", "4e", 0.4187, 0.2355, 0.5514], ["S", "4e", 0.1513, 0.0724, 0.6978]], "relaxed_in": "r²SCAN+rVV10", "before_relaxation": {"source": "a calculated one from the Materials Project", "space_group": "P2_1/c", "cell": {"a": 11.257, "b": 5.587, "c": 15.297, "beta": 125.65}, "sites": [["C", "4e", 0.0896, 0.1287, 0.2063], ["C", "4e", 0.2486, 0.193, 0.6389], ["C", "4e", 0.3835, 0.0056, 0.5703], ["H", "4e", 0.0168, 0.041, 0.1282], ["H", "4e", 0.0291, 0.1709, 0.2403], ["H", "4e", 0.1832, 0.0142, 0.2619], ["H", "4e", 0.284, 0.6644, 0.1307], ["H", "4e", 0.3853, 0.1257, 0.0685], ["H", "4e", 0.4723, 0.2239, 0.5169], ["O", "4e", 0.2618, 0.0936, 0.125], ["O", "4e", 0.4165, 0.6901, 0.0508], ["N", "4e", 0.305, 0.0039, 0.6165], ["N", "4e", 0.4164, 0.2207, 0.5507], ["S", "4e", 0.1513, 0.0891, 0.6906]]}}, "notes_on_the_results": {"notes": ["DFT reaches this structure both by itself and after a learned potential has taken the relaxation's first steps. No distortion of lower symmetry was looked for, except any that an order of spins or orbitals brings, so the crystal may be unstable against one.", "The strongest bonds, judged by their lengths, form separate C₃H₆O₂N₂S groups, and the shortest contact between those is H–O at 1.90 Å. Between atoms other than H it is O–N at 2.84 Å.", "The relaxed crystal is itself among the listed phases, one from the Materials Project, and the Materials Project or the COD lists a sample in its space group.", "No moments survive from a start with parallel spins.", "The band gap is indirect, from a point near k = (0.1, 0, 0.17) to the zone-boundary point k = (0.5, 0, 0). At their nearest, the two edges' k-points lie 0.27 Å⁻¹ apart. The least direct gap lies at a point near k = (0.25, 0, 0.14). Here k is in the reciprocal axes of the conventional cell."]}, "run_times": {"relaxation_and_ground_state": ["The learned potential PET-MAD, first guess at the structure, which DFT may not use (56 atoms): 38 s on 4 vCPUs (Intel Xeon).", "r²SCAN+rVV10 single point, 2 runs (56 atoms, spin-polarised): 9 s (18 k-points) and 14 s (12 k-points) on 16 vCPUs.", "r²SCAN+rVV10 relaxation, 5 runs (56 atoms): from 10 s (24 k-points, 2 steps) to 25 s (18 k-points, 14 steps) on 16 vCPUs (Intel Xeon), summing to 83 s.", "r²SCAN+rVV10 single point with band energies, 3 runs (56 atoms, 24 k-points): from 12 s (bands at 33 k-points) to 22 s (bands at 48 k-points) on 16 vCPUs (Intel Xeon), summing to 55 s.", "Together these used 45 vCPU-minutes."]}}